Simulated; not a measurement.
{"material": "amorphous C₉₅Si₅ at 2.289 g/cm³", "nominal_atomic_percent": {"C": 95.0, "Si": 5.0}, "how_its_cells_were_made": "Learned potentials (NEPs) cooled 6 melts of about 100 atoms (starting temperature 4500 to 5100 K) at 160 to 180 K/ps, at the stated density. Of several coolings of each, the amorphous one of lowest energy was annealed by the learned potential PET-MAD. The amorphous ones were 3 from NEP89. VASP, in r²SCAN+rVV10 without spin, then relaxed each glass's atoms at 0 K. Springs hindered gas molecules from forming while it was hot. The density is an input. So fast a quench leaves far more dangling bonds than a real film has, and the composition may really crystallise or unmix.", "cell": "Number 1 of 3. One cell's values scatter about the glass's.", "atoms_in_the_cell": {"C": 95, "Si": 5}, "structure": {"method": "A learned potential's quench, last relaxed in r²SCAN+rVV10 by our DFT code.", "cubic_cell_side_angstrom": 9.76, "positions_angstrom": {"C": [[6.12, 4.42, 2.82], [7.77, 3.51, 0.9], [0.3, 1.49, 3.14], [9.38, 8.87, 8.6], [3.79, 5.01, 3.05], [7.58, 0.47, 8.79], [6.82, 0.32, 5.21], [8.48, 5.15, 6.15], [6.23, 2.26, 3.92], [0.88, 3.41, 0.93], [8.99, 6.33, 6.89], [1.19, 6.02, 0.84], [0.12, 3.24, 9.53], [1.54, 1.64, 6.17], [1.13, 0.55, 2.49], [1.49, 9.26, 0.33], [3.7, 8.71, 9.36], [4.49, 3.64, 6.64], [5.34, 7.28, 8.52], [8.64, 9.66, 9.47], [0.13, 5.6, 1.68], [4.12, 7.1, 7.81], [3.26, 2.18, 8.46], [8.64, 3.99, 9.52], [2.5, 0.14, 2.84], [0.62, 0.05, 1.29], [2.14, 2.27, 9.21], [5.03, 8.29, 9.51], [2.7, 9.28, 4.11], [1.85, 8.23, 7.91], [6.7, 3.45, 5.96], [7.52, 6.19, 9.21], [2.37, 3.44, 3.89], [8.07, 6.83, 2.94], [2.89, 9.31, 0.56], [1.72, 8.13, 6.48], [3.74, 5.89, 7.25], [1.87, 4.45, 6.18], [9.66, 5.83, 8.06], [1.3, 5.87, 8.15], [3.36, 7.97, 3.97], [6.8, 8.75, 3.43], [8.21, 1.29, 1.57], [7.06, 2.06, 0.87], [6.15, 5.35, 7.32], [2.44, 4.47, 4.82], [4.49, 2.22, 9.16], [3.25, 3.74, 2.77], [8.61, 8.73, 7.4], [6.02, 0.92, 4.13], [4.53, 2.53, 0.81], [8.67, 3.49, 2.23], [0.54, 2.24, 7.23], [2.24, 5.76, 6.9], [5.79, 1.53, 7.1], [3.42, 9.62, 1.83], [6.71, 0.6, 6.57], [7.12, 4.65, 6.6], [5.65, 1.75, 8.54], [3.16, 5.54, 4.25], [4.8, 9.05, 2.18], [4.41, 7.82, 3.05], [8.42, 6.74, 4.31], [6.79, 7.48, 2.74], [4.76, 4.97, 7.02], [7.64, 6.78, 0.7], [8.65, 7.63, 6.5], [5.14, 5.44, 2.83], [6.68, 7.64, 1.3], [0.84, 2.46, 8.56], [5.41, 6.8, 2.98], [8.93, 2.03, 2.47], [8.63, 5.23, 8.95], [8.63, 6.4, 1.78], [5.68, 2.38, 1.54], [6.4, 6.36, 8.34], [3.17, 8.04, 8.29], [2.15, 2.82, 0.79], [2.16, 6.95, 5.93], [5.54, 2.78, 6.48], [9.02, 0.31, 0.96], [8.51, 5.45, 4.72], [5.61, 8.44, 0.98], [0.98, 8.77, 8.85], [5.84, 9.67, 3.12], [5.8, 3.0, 2.81], [8.16, 7.83, 5.19], [7.42, 8.91, 4.68], [2.92, 6.83, 4.71], [0.14, 4.24, 1.88], [1.72, 5.89, 9.51], [7.56, 9.68, 7.49], [7.13, 3.03, 4.76], [3.32, 3.01, 1.49], [6.78, 1.46, 9.3]], "Si": [[0.07, 3.74, 6.16], [1.89, 9.69, 5.64], [2.85, 2.88, 6.79], [0.97, 2.46, 4.48], [7.77, 4.27, 3.6]]}}, "density": {"method": "It's an input.", "g_per_cm3": 2.29}, "pressure": {"method": "The static pressure at that density, in r²SCAN+rVV10 by our DFT code.", "known_error": "It was within 1.5 GPa of VASP's in 19 films. It depends on the quench, and isn't a prediction of a deposited film's stress.", "gpa": 6.5}, "thermal_conductivity": {"method": "Calculated by the harmonic theory of Allen and Feldman, in r²SCAN+rVV10 without spin, by our plane-wave PAW DFT code. That relaxed the cell's atoms again at its volume, to 0.003 eV/Å, and found its force constants by perturbation theory, at 500 eV and the k-point (¼, ¼, ¼). They were interpolated to 4×4×4 wavevectors. The long-ranged forces of the Born charges are left out in this cell, where the filled and empty levels at that k-point, which may be a defect's, lie within 0.5 eV, and the levels there are smeared by 0.05 eV. A mode's diffusivity sums its couplings to the others by the heat flux, and we gave that sum's delta function a Gaussian's standard deviation of 2.6 meV, which is four spacings of the lower half of the modes. The modes have Bose–Einstein statistics, and the structure is frozen at every temperature. Anharmonicity, the long free paths of sound waves, any electrons' heat and a film's interfaces are left out.", "known_error": "It failed its check, and can read far too low. For 17 films of silicon nitride, silicon and carbon at room temperature, it gave a median 0.7 of the measured value, and 0.4 to 1.0 for eight in ten. It told them apart no better than one constant does. Hydrogenated silicon came out at a third of the measured value, and a bulk diamond-like carbon at under a tenth. Three carbon films read 0.8 to 1.5 at room temperature, and 0.4 to 0.9 at 100 K.", "cautions": ["Some of these results are doubtful; see the notes after them."], "at_300_k_w_per_m_k": 1.57, "along_x_y_and_z_at_300_k_w_per_m_k": [1.63, 1.41, 1.68], "by_temperature_w_per_m_k": {"100 K": 0.432, "150 K": 0.754, "200 K": 1.06, "250 K": 1.34, "300 K": 1.57, "400 K": 1.93, "500 K": 2.18, "600 K": 2.34}, "notes_on_the_results": {"cautions": ["In this cell, halving or doubling the Gaussian changes the value at 100 K by 14%."]}}, "notes_on_the_results": {"remarks": ["3 of the 6 melts ended with crystallites or stacked layers, and are left out."]}, "run_times": ["r²SCAN+rVV10 relaxation, perturbation theory and Allen–Feldman sums in our DFT code (100 atoms): 665 s on 16 vCPUs (AMD EPYC)."]}